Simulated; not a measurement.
{"fragment": "CH2CHCH2", "formula": "C3H5", "covered_by": "Pt*, 20 in the cell, or 12.7 a nm²", "face": "PtSi(011)", "about": "Part of a network of reactions for the thermal atomic layer deposition of PtSi on itself. The slab was cut from the crystal at rev-vdW-DF2's lattice (a = 5.657, b = 3.626, c = 5.967 Å), and is 8.2 Å thick, with its lowest 50% of atoms held and Si outermost. In rev-vdW-DF2 it had the lowest surface energy of 37 endings of 9 low-index faces that aren't polar, each in its smallest cell, at chemical potentials midway between those of the film's equilibria with its two neighbouring solids. In rev-vdW-DF2's tests of this slab with Cl, CO and an adatom, a finer k-mesh than the energies' moved an energy of adsorption by up to 0.02 eV (1.4%), and more held layers by 0.11 eV (9.7%), where the percentages are of those energies' mean size.", "method": "Plane-wave PAW DFT in our DFT code. rev-vdW-DF2 made the structures and vibrations, from starts that learned potentials proposed, and r²SCAN+rVV10, optB88-vdW and RPBE are single points on those structures. optB88-vdW is close kin to rev-vdW-DF2, so their agreement shows little. RPBE has no dispersion, so it binds large fragments too weakly, to the slab and to each other. A star marks what is adsorbed. Energies are electronic, with no zero-point energy unless they say so. PET-MAD ran with D3 dispersion. The slab is Pt48Si48, with its lowest 48 atoms held, in a cell of 1.58 nm² by 25 Å, with a dipole correction. Its k-mesh is 2×2 shifted for structures and 2×2 shifted for energies, which are extrapolated from a Gaussian smearing of 0.2 eV. Each energy had a search for lower electronic states. rev-vdW-DF2's also tested for a magnet, and the other methods have spin only where it found one. In a bond or a structure the slab's atoms are marked (s) and the layer's (l), and z is from the slab's highest atom under the layer alone. Atoms count as bonded within 1.22 times the sum of their covalent radii plus 0.1 Å, and hollows of different stacking aren't told apart. Wavenumbers are with the slab held still, so by the reduced mass the stretch of a bond to one of its atoms is too low, by up to about half where that atom is much the lighter. The layer is held still too, so the stretch of a heavy atom's bond to one of its light atoms can be several times too low. The layer serves as the surface. Its atoms stay near their places in the lowest arrangement found in which all touch the slab, and none of the slab's moves by over about 1.8 Å. Each energy is taken against that layer alone. Whatever the equation names is added to the whole layer. Whether such a layer would form, or last at a process's temperature, isn't tested here.", "the_layer_alone_in_rev-vdW-DF2": {"copies_by_their_bonds": {"Pt to 1 Pt and 2 Si": 8, "Pt to 2 Pt and 2 Si": 4, "Pt to 1 Pt and 1 Si": 4, "Pt to 3 Pt and 2 Si": 4}, "contacts_of_bonding_length_between_copies": {"Pt–Pt": 40}, "it_rebuilds_the_face": "It moves atoms of the slab by up to about 1.8 Å."}, "known_errors": ["Against 9 binding energies of H, O and small molecules on Ru, Rh and Ir, derived from measurements, the mean absolute error was 0.33 eV (29% of the mean size) in rev-vdW-DF2, 0.49 (43%) in r²SCAN+rVV10, 0.33 (29%) in optB88-vdW and 0.29 (25%) in RPBE. In rev-vdW-DF2, all of them were too strong. RPBE's error is mostly that of NH₃ and two alkanes, which it binds too weakly or not at all. In rev-vdW-DF2, 7 differences between them of over 0.2 eV (0.61 on average) were 25% off, and 100% had the right sign. So rev-vdW-DF2 missed our pass mark (0.2 eV and 25%, with differences under 50% off and 85% right in sign). Trends between faces are barely tested. No measured case had a halogen, a precursor or a large ligand, or was on Mo or a compound.", "That check is of clean faces. Among spectators only two values were checked, water's binding among O on Ru and CO's barrier to burning among O on Rh (with 0.44 of a layer, against the measured 0.5), and the mean absolute error was 0.18 eV (20% of the mean size) in rev-vdW-DF2, 0.33 (37%) in r²SCAN+rVV10, 0.18 (21%) in optB88-vdW and 0.27 (30%) in RPBE. These are too few for a pass.", "A lower arrangement may exist. A fragment that is no step's reactant has seldom had such a start.", "Of 161 random states and tops on covered faces, a search twice as long from another seed found one lower by over 0.1 eV for 29 (18%), by 1.12 eV at most, and only a higher one for 25. It found one for 1 of the 2 that had none.", "In 14 random cases with no spin in the narrower cells, VASP's r²SCAN+rVV10 gave the saddles' heights over their two ends within 0.008 eV of this program's on average (1.0% of their mean size), and 0.04 eV at worst."], "search": "The learned potential PET-MAD relaxed 112 starts, and then 64 changes to the lowest. Another learned potential relaxed the lowest again, with more starts. DFT relaxed 5 of the proposed structures.", "reaction": "3 CH4(g) → CH2CHCH2* + 3.5 H2(g)", "its_energy_eV": {"covered": {"rev-vdW-DF2": 1.84, "r²SCAN+rVV10": 1.96, "optB88-vdW": 1.95, "RPBE": 3.07, "range": "1.23 eV, 56% of their mean size (0.12 eV without RPBE)", "signs": "agree"}, "clean": {"rev-vdW-DF2": 1.71, "r²SCAN+rVV10": 1.74, "optB88-vdW": 1.76, "RPBE": 2.68}}, "rise_from_the_clean_face_eV": {"rev-vdW-DF2": 0.13, "r²SCAN+rVV10": 0.22, "optB88-vdW": 0.19, "RPBE": 0.39, "range": "0.26 eV, 112% of their mean size (0.09 eV without RPBE)", "signs": "agree"}, "in_rev-vdW-DF2": {"bonded": "C to 1 Pt (×3)", "bonded_on_the_clean_face": "C to 1 Si (×2); C to 1 Pt", "bonds_to_the_slab_Å": {"C1–Pt(l)": [2.14], "C4–Pt(l)": [2.16], "C6–Pt(l)": [2.13]}, "own_bonds_Å": {"C1–H2": 1.1, "C1–H3": 1.1, "C1–C4": 1.47, "C4–H5": 1.1, "C4–C6": 1.48, "C6–H7": 1.1, "C6–H8": 1.1}, "bader_charge_e": 0.0, "bader_charges_e": {"C1": -0.09, "H2": 0.04, "H3": 0.04, "C4": -0.04, "H5": 0.06, "C6": -0.08, "H7": 0.04, "H8": 0.04}, "work_function_eV": {"the_layer_alone": 5.52, "with_it": 5.05}, "wavenumbers_cm-1": "101 141 181 375 417 456 541 672 742 830 916 970 998 1022 1108 1163 1308 1383 1402 2926 2958 2977 3036 3039", "structure_Å": "C1 0.00 0.00 2.64; H2 -0.98 -0.08 3.13; H3 0.66 0.73 3.12; C4 0.65 -1.30 2.40; H5 1.65 -1.42 2.86; C6 -0.16 -2.53 2.34; H7 0.36 -3.42 2.73; H8 -1.17 -2.43 2.75; Pt(l) -0.70 0.99 0.87; Pt(l) 1.30 -1.12 0.35; Pt(l) -0.60 -3.04 0.31"}, "doubts": ["Some of these results are doubtful; see the notes after them."], "notes_on_the_results": {"doubts": ["CH2CHCH2* moves distant atoms of the slab or the layer by up to 1.11 Å, so its energy may include a change of the face itself.", "The layer itself may not last. In rev-vdW-DF2 a structure of it in which one of the slab's atoms left its site lay 0.66 eV lower, and was set aside."]}, "run_times": ["a search for a fragment's layers with the learned potential PET-MAD (128 atoms): 9,086 s on 16 vCPUs (AMD EPYC).", "anneals by molecular dynamics, and relaxations with a learned potential, and not DFT (116 atoms): 107 s on one shared H100.", "relaxations with a learned potential, and not DFT, 2 runs (116 to 124 atoms): 4 to 12 s each on one shared H100.", "rev-vdW-DF2 relaxation of a slab in our DFT code, 9 runs (116 to 124 atoms): 136 to 1,450 s each on 16 vCPUs (AMD EPYC, Intel Xeon).", "rev-vdW-DF2 single point on a slab in our DFT code, with a search for lower electronic states, 6 runs (116 to 124 atoms): 47 to 1,138 s each on 16 vCPUs (AMD EPYC, Intel Xeon).", "a search for a fragment's poses with the learned potential PET-MAD (124 atoms): 1,346 s on 16 vCPUs (AMD EPYC).", "r²SCAN+rVV10 single point on a slab in our DFT code, with a search for lower electronic states, 3 runs (116 to 124 atoms): 282 to 442 s each on 16 vCPUs (AMD EPYC, Intel Xeon).", "optB88-vdW single point on a slab in our DFT code, with a search for lower electronic states, 3 runs (116 to 124 atoms): 67 to 170 s each on 16 vCPUs (AMD EPYC, Intel Xeon).", "RPBE single point on a slab in our DFT code, with a search for lower electronic states, 3 runs (116 to 124 atoms): 32 to 73 s each on 16 vCPUs (AMD EPYC).", "rev-vdW-DF2 force constants of an adsorbate by finite differences in our DFT code, 2 runs (124 atoms): 657 to 1,173 s each on 16 vCPUs (AMD EPYC, Intel Xeon)."]}